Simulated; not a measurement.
{"formula": "Cu3TeS3F", "space_group": "R3m", "property": "infrared spectrum", "method": {"name": "r²SCAN, from the harmonic vibrations at Γ and the Born charges", "program": "dft", "known_error": "In our tests of r²SCAN on 200 measured infrared and Raman lines of 41 crystals, half of the frequencies were within 1.6% and nine in ten within 7%, soft ones worst, but no intensity was compared with a measurement."}, "notes": ["By symmetry, the optical modes are 5A1 + 7E, seen in both Raman and infrared spectra; and 2A2, seen in neither.", "Only a few kinds of bond are examined in naming a mode's motion, so it may also stretch others.", "The lines are at their harmonic, transverse frequencies. Stability away from Γ wasn't calculated. Intensities are areas, averaged over directions and for a mole of the formula as it's written. A relative one has the largest as 100, and is null where symmetry forbids the line. Brackets give the direction of the field that is absorbed. Only the main shares of the kinetic energy are given.", "The values leave out spin–orbit coupling.", "The remaining notes are on the crystal's structure and ground state.", "r²SCAN puts Cu's and Ag's filled d levels too high, so such a compound's gap is typically 0.6 to 1.1 eV too narrow, and can close."], "values": {"infrared_active_lines": 12, "strongest_line_cm-1": 205, "its_intensity_km_per_mol": 784, "total_intensity_km_per_mol": 1364, "highest_polar_longitudinal_frequency_cm-1": 359, "lines": [{"frequency_cm-1": 51, "symmetry": "E (⊥ c)", "relative_intensity": 4, "raman_active": true, "kinetic_energy": "Cu 92%"}, {"frequency_cm-1": 62, "symmetry": "E (⊥ c)", "relative_intensity": 1, "raman_active": true, "kinetic_energy": "Te 45%, Cu 38%, S 16%"}, {"frequency_cm-1": 63, "symmetry": "A2", "relative_intensity": null, "raman_active": false, "kinetic_energy": "Cu 78%, S 22%"}, {"frequency_cm-1": 97, "symmetry": "A1 (∥ c)", "relative_intensity": 0, "raman_active": true, "kinetic_energy": "Cu 51%, Te 31%"}, {"frequency_cm-1": 128, "symmetry": "A1 (∥ c)", "relative_intensity": 0, "raman_active": true, "kinetic_energy": "Cu 82%"}, {"frequency_cm-1": 148, "symmetry": "E (⊥ c)", "relative_intensity": 0, "raman_active": true, "kinetic_energy": "Cu 89%"}, {"frequency_cm-1": 160, "symmetry": "A1 (∥ c)", "relative_intensity": 11, "raman_active": true, "kinetic_energy": "F 84%"}, {"frequency_cm-1": 205, "symmetry": "E (⊥ c)", "relative_intensity": 100, "raman_active": true, "kinetic_energy": "F 74%", "motion": "stretches Cu–F"}, {"frequency_cm-1": 259, "symmetry": "A2", "relative_intensity": null, "raman_active": false, "kinetic_energy": "S 78%, Cu 22%", "motion": "stretches Cu–S"}, {"frequency_cm-1": 260, "symmetry": "E (⊥ c)", "relative_intensity": 0, "raman_active": true, "kinetic_energy": "S 68%, Cu 17%", "motion": "stretches Cu–S"}, {"frequency_cm-1": 279, "symmetry": "A1 (∥ c)", "relative_intensity": 0, "raman_active": true, "kinetic_energy": "S 74%, Cu 23%", "motion": "stretches Cu–S"}, {"frequency_cm-1": 299, "symmetry": "E (⊥ c)", "relative_intensity": 10, "raman_active": true, "kinetic_energy": "S 91%", "motion": "stretches Cu–S"}, {"frequency_cm-1": 322, "symmetry": "E (⊥ c)", "relative_intensity": 45, "raman_active": true, "kinetic_energy": "S 88%", "motion": "stretches Cu–S"}, {"frequency_cm-1": 359, "symmetry": "A1 (∥ c)", "relative_intensity": 0, "raman_active": true, "kinetic_energy": "S 89%"}]}, "structure": {"cell": {"a": 7.176, "c": 9.945}, "sites": [["Cu", "9b", 0.1592, 0.8408, 0], ["Te", "3a", 0, 0, 0.6603], ["S", "9b", 0.1719, 0.8281, 0.7723], ["F", "3a", 0, 0, 0.3532]], "relaxed_in": "r²SCAN", "starting_structure": "a calculated one from the Open Quantum Materials Database"}, "ground_state": {"method": "r²SCAN", "program": "dft", "energy_above_hull_meV_per_atom": 91, "magnetic_order": "none"}, "notes_on_the_results": {"notes": ["The Born charges, as means over directions and each element's atoms, are 0.57 for Cu, 2.82 for Te, −0.92 for S and −1.77 for F. A line's dipole needn't follow from the mean Born charges, since their principal values run from 0.11 to 1.33 for Cu, from 0.88 to 3.80 for Te, from −2.25 to 0.13 for S and from −2.02 to −1.27 for F."]}, "run_times": {"this_property": ["r²SCAN DFPT Γ-point phonons, permittivity and Born charges with their ground state (8 atoms, 175 k-points, 432-point k-mesh for the density and further k-points of its own for the field's response): 5.2 min on 16 vCPUs (Intel Xeon)."]}}